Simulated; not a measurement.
{"material": "P6₃/mmc Mg(0001) on Fm-3m Au(111)", "family": "joints between two conductors", "design": {"substrate": "Au", "film": "Mg", "fit": 1}, "method": "One abrupt interface between two stoichiometric slabs in vacuum, at 0 K, with the film strained to the substrate. Indices are on the axes of each space group's standard setting. Each crystal was relaxed beforehand in r²SCAN+rVV10 in VASP. The learned potential PET-MAD ranked its faces and endings, and with D3 chose the arrangement, and but for magnetic metals and some other magnets set the film's thinning and inner displacements and each slab's far face, which DFT holds as they are. r²SCAN+rVV10 in our DFT code (PAW, 480 eV, dipole correction) relaxed up to 6 Å on each side of the interface, and the same atoms of each slab alone, for up to three pairs of endings. The values are those of the pair with the highest work of separation less the cost of its two cuts, which is the potential's less what the bare slabs gain in DFT.", "check_against_measurements": {"summary": "The works were compared with published values for 30 pairs. The 6 pairs of solid elements, whose values rest on estimated surface energies, were 0.27 J/m² off (root mean square), but the 24 of a metal on a carbide, nitride or boride, mostly measured as liquid drops and then raised by 28% (the median by which the solid metals' calculated surface energies exceed their liquids' measured surface tensions), were 1.3 J/m² too high on average, and their differences hardly beat predicting none (1.15 against 1.26 J/m²). The work functions of 41 faces, nearly all of elements, were 0.31 eV off, and 0.11 eV too low on average. Works between other compounds, and the distance, are unchecked. About a fifth of the library was added after this comparison: most of its magnets, ordered alloys and semimetals, every crystal of over 24 atoms, and those with Pr, Nd or a noble gas.", "properties": {"work of separation": {"bar": "missed, with an error in a change of 1.18 J/m², against a bar of 0.45 and 1.44 for predicting no change", "least_change_taken_as_resolved": "1.45 J/m²"}, "contact potential": {"bar": "missed, with an error in a change of 0.41 eV, against a bar of 0.30 and 0.82 for predicting no change", "least_change_taken_as_resolved": "0.45 eV"}}}, "warnings": ["Nothing tests how far the two crystals would react in time, or whether this interface could be grown. Other faces, endings or oxygen contents can give very different values."], "substrate": {"formula": "Au", "space_group": "Fm-3m", "lattice_lengths_A": [4.112, 4.112, 4.112], "face": "(111)", "cells_in_the_ending": 1, "outer_planes_before_relaxing": "Au, Au at 2.4 Å", "bare_work_function_eV": 5.26}, "film": {"formula": "Mg", "space_group": "P6_3/mmc", "lattice_lengths_A": [3.142, 3.142, 5.236], "face": "(0001)", "cells_in_the_ending": 1, "outer_planes_before_relaxing": "Mg, Mg at 2.6 Å", "note": "The lattice lengths are the unstrained crystal's, and the bare levels the strained film's.", "bare_work_function_eV": 3.9}, "fit": "16 cells of Mg(0001) on 19 of Au(111), with [2-1-10] along [2-53], in 139.1 Å² and 175 atoms; the film is strained by +0.8% and +0.8% in the plane and −0.3% along its normal", "values": {"work_of_separation_J_per_m2": 2.47, "shortest_distance_across_A": 2.59, "contact_potential_eV": -1.36}, "standard_errors": {}, "definitions": {"work_of_separation_J_per_m2": "The energy to part the interface into two relaxed slabs, with the film still strained.", "shortest_distance_across_A": "The shortest distance between an atom of the substrate and one of the film.", "contact_potential_eV": "The film's work function less the substrate's, on the bare faces that join."}, "search": ["the learned potential PET-MAD, with D3's dispersion, relaxed 32 placings, and has a work of separation of 2.47 J/m² for this one", "Mg ends, before relaxing and in one cell of its face, in Mg, Mg at 2.6 Å"], "other_endings": [], "bonding": "shortest distance across 2.59 Å (Mg–Au, the film's atom first); contacts within 1.17 times their covalent radii and 0.7 Å of both atoms' shortest: Mg–Au 35.2 per nm² at 2.59–3.20 Å", "structure": {"cell_A": [[-1.454, -12.589, 0.0], [10.176, -7.554, 0.0], [0.0, 0.0, 35.84]], "symbols": "Au Au Au Au Au Au Au Au Au Au Au Au Au Au Au Au Au Au Au Au Au Au Au Au Au Au Au Au Au Au Au Au Au Au Au Au Au Au Au Au Au Au Au Au Au Au Au Au Au Au Au Au Au Au Au Au Au Au Au Au Au Au Au Au Au Au Au Au Au Au Au Au Au Au Au Au Au Au Au Au Au Au Au Au Au Au Au Au Au Au Au Au Au Au Au Mg Mg Mg Mg Mg Mg Mg Mg Mg Mg Mg Mg Mg Mg Mg Mg Mg Mg Mg Mg Mg Mg Mg Mg Mg Mg Mg Mg Mg Mg Mg Mg Mg Mg Mg Mg Mg Mg Mg Mg Mg Mg Mg Mg Mg Mg Mg Mg Mg Mg Mg Mg Mg Mg Mg Mg Mg Mg Mg Mg Mg Mg Mg Mg Mg Mg Mg Mg Mg Mg Mg Mg Mg Mg Mg Mg Mg Mg Mg Mg", "substrate_atoms": 95, "positions_from_the_learned_potential_A": [[2.91, -13.43, 6.83], [2.91, -15.11, 9.26], [4.36, -14.27, 11.63], [2.9, -13.41, 14.05], [2.97, -14.97, 16.52], [1.46, -10.91, 6.83], [1.45, -12.59, 9.26], [2.91, -11.75, 11.63], [1.41, -10.93, 13.98], [1.33, -12.58, 16.47], [0.0, -8.4, 6.83], [0.0, -10.08, 9.26], [1.45, -9.23, 11.63], [0.01, -8.36, 14.03], [-0.01, -9.94, 16.43], [7.27, -15.95, 6.83], [7.27, -17.63, 9.26], [8.72, -16.79, 11.63], [7.3, -15.98, 14.01], [7.14, -17.75, 16.46], [5.82, -13.43, 6.83], [5.81, -15.11, 9.26], [7.27, -14.27, 11.63], [5.84, -13.41, 14.05], [5.98, -15.14, 16.37], [4.36, -10.91, 6.83], [4.36, -12.59, 9.26], [5.81, -11.75, 11.63], [4.41, -10.94, 14.0], [4.4, -12.63, 16.53], [2.91, -8.4, 6.83], [2.91, -10.08, 9.26], [4.36, -9.23, 11.63], [2.93, -8.41, 14.01], [2.91, -10.23, 16.26], [1.46, -5.88, 6.83], [1.45, -7.56, 9.26], [2.91, -6.71, 11.63], [1.46, -5.89, 14.05], [1.6, -7.61, 16.49], [0.0, -3.36, 6.83], [0.0, -5.04, 9.26], [1.45, -4.2, 11.63], [0.03, -3.38, 13.98], [-0.13, -5.11, 16.38], [8.72, -13.43, 6.83], [8.72, -15.11, 9.26], [0.0, -6.71, 11.63], [8.69, -13.44, 14.02], [8.75, -15.13, 16.59], [7.27, -10.91, 6.83], [7.27, -12.59, 9.26], [8.72, -11.75, 11.63], [7.29, -10.88, 14.04], [7.26, -12.42, 16.54], [5.82, -8.4, 6.83], [5.81, -10.08, 9.26], [7.27, -9.23, 11.63], [5.82, -8.39, 14.06], [5.81, -10.06, 16.54], [4.36, -5.88, 6.83], [4.36, -7.56, 9.26], [5.81, -6.71, 11.63], [4.32, -5.9, 14.03], [4.4, -7.59, 16.55], [2.91, -3.36, 6.83], [2.91, -5.04, 9.26], [4.36, -4.2, 11.63], [2.95, -3.37, 14.04], [2.85, -5.11, 16.58], [0.0, -13.43, 6.83], [1.45, -2.52, 9.26], [1.45, -14.27, 11.63], [-0.02, -13.45, 14.05], [1.54, -2.69, 16.44], [8.72, -18.47, 6.83], [0.0, -0.0, 9.26], [0.0, -11.75, 11.63], [8.71, -18.46, 14.06], [-1.41, -12.52, 16.57], [8.72, -8.4, 6.83], [8.72, -10.08, 9.26], [0.0, -1.68, 11.63], [8.72, -8.33, 14.01], [8.89, -9.93, 16.31], [7.27, -5.88, 6.83], [7.27, -7.56, 9.26], [8.72, -6.71, 11.63], [7.23, -5.87, 14.02], [7.2, -7.56, 16.56], [4.36, -15.95, 6.83], [5.81, -5.04, 9.26], [5.81, -16.79, 11.63], [4.37, -15.89, 13.99], [5.66, -4.89, 16.31], [2.55, -12.95, 29.01], [1.46, -14.42, 26.4], [2.55, -12.95, 23.81], [1.46, -14.42, 21.21], [2.63, -12.94, 18.69], [3.64, -3.5, 29.01], [2.55, -4.98, 26.4], [3.64, -3.5, 23.81], [2.56, -4.97, 21.28], [3.63, -3.57, 18.7], [3.27, -6.65, 29.01], [2.18, -8.12, 26.4], [3.27, -6.65, 23.81], [2.17, -8.11, 21.27], [3.22, -6.65, 18.75], [2.91, -9.8, 29.01], [1.82, -11.27, 26.4], [2.91, -9.8, 23.81], [1.84, -11.26, 21.24], [2.92, -9.68, 18.76], [5.45, -11.69, 29.01], [4.36, -13.16, 26.4], [5.46, -11.69, 23.81], [4.36, -13.15, 21.27], [5.49, -11.67, 18.74], [5.09, -14.83, 29.01], [4.0, -16.31, 26.4], [5.09, -14.83, 23.81], [4.0, -16.31, 21.24], [4.95, -14.81, 18.7], [6.18, -5.39, 29.01], [5.09, -6.86, 26.4], [6.18, -5.39, 23.81], [5.09, -6.86, 21.26], [6.3, -5.47, 18.72], [5.82, -8.54, 29.01], [4.73, -10.01, 26.4], [5.82, -8.54, 23.81], [4.73, -10.0, 21.26], [5.82, -8.51, 18.74], [8.36, -10.43, 29.01], [7.27, -11.9, 26.4], [8.36, -10.43, 23.81], [7.28, -11.91, 21.28], [8.26, -10.53, 18.71], [8.0, -13.58, 29.01], [6.91, -15.05, 26.4], [8.0, -13.58, 23.81], [6.9, -15.03, 21.24], [8.07, -13.59, 18.73], [7.64, -16.72, 29.01], [6.54, -18.19, 26.4], [7.64, -16.72, 23.81], [6.56, -18.18, 21.27], [7.63, -16.59, 18.72], [8.73, -7.28, 29.01], [7.64, -8.75, 26.4], [8.73, -7.28, 23.81], [7.64, -8.75, 21.25], [8.73, -7.23, 18.75], [1.09, -1.62, 29.01], [0.0, -3.09, 26.4], [1.09, -1.62, 23.81], [-0.01, -3.07, 21.23], [1.01, -1.53, 18.68], [0.73, -4.76, 29.01], [-0.36, -6.23, 26.4], [0.73, -4.76, 23.81], [-0.34, -6.23, 21.24], [0.85, -4.66, 18.72], [0.37, -7.91, 29.01], [-0.72, -9.38, 26.4], [0.37, -7.91, 23.81], [-0.72, -9.4, 21.24], [0.3, -7.98, 18.72], [0.0, -11.06, 29.01], [-1.09, -12.53, 26.4], [0.0, -11.06, 23.81], [-1.09, -12.53, 21.27], [0.05, -11.18, 18.7]], "relaxed_positions_A": [[2.91, -13.43, 6.83], [2.91, -15.11, 9.26], [4.36, -14.27, 11.63], [2.88, -13.38, 14.01], [2.99, -14.71, 16.48], [1.46, -10.91, 6.83], [1.45, -12.59, 9.26], [2.91, -11.75, 11.63], [1.38, -10.95, 13.96], [1.01, -12.8, 16.51], [0.0, -8.4, 6.83], [0.0, -10.08, 9.26], [1.45, -9.23, 11.63], [0.02, -8.37, 14.01], [-0.01, -9.96, 16.37], [7.27, -15.95, 6.83], [7.27, -17.63, 9.26], [8.72, -16.79, 11.63], [7.3, -16.01, 14.0], [6.61, -17.88, 16.56], [5.82, -13.43, 6.83], [5.81, -15.11, 9.26], [7.27, -14.27, 11.63], [5.85, -13.41, 14.02], [6.02, -15.22, 16.36], [4.36, -10.91, 6.83], [4.36, -12.59, 9.26], [5.81, -11.75, 11.63], [4.4, -10.94, 14.0], [4.79, -12.75, 16.57], [2.91, -8.4, 6.83], [2.91, -10.08, 9.26], [4.36, -9.23, 11.63], [2.93, -8.47, 14.01], [2.82, -10.8, 16.37], [1.46, -5.88, 6.83], [1.45, -7.56, 9.26], [2.91, -6.71, 11.63], [1.45, -5.94, 14.02], [1.98, -8.1, 16.6], [0.0, -3.36, 6.83], [0.0, -5.04, 9.26], [1.45, -4.2, 11.63], [0.05, -3.41, 13.96], [-0.14, -5.17, 16.35], [8.72, -13.43, 6.83], [8.72, -15.11, 9.26], [0.0, -6.71, 11.63], [8.67, -13.45, 14.0], [8.77, -15.16, 16.46], [7.27, -10.91, 6.83], [7.27, -12.59, 9.26], [8.72, -11.75, 11.63], [7.3, -10.86, 14.01], [7.42, -11.99, 16.56], [5.82, -8.4, 6.83], [5.81, -10.08, 9.26], [7.27, -9.23, 11.63], [5.8, -8.41, 14.07], [5.47, -10.0, 16.59], [4.36, -5.88, 6.83], [4.36, -7.56, 9.26], [5.81, -6.71, 11.63], [4.32, -5.92, 14.01], [4.66, -7.37, 16.61], [2.91, -3.36, 6.83], [2.91, -5.04, 9.26], [4.36, -4.2, 11.63], [2.96, -3.39, 14.0], [2.62, -5.43, 16.56], [0.0, -13.43, 6.83], [1.45, -2.52, 9.26], [1.45, -14.27, 11.63], [-0.05, -13.48, 14.0], [1.79, -2.9, 16.5], [8.72, -18.47, 6.83], [0.0, -0.0, 9.26], [0.0, -11.75, 11.63], [8.67, -18.46, 14.03], [-1.59, -12.23, 16.55], [8.72, -8.4, 6.83], [8.72, -10.08, 9.26], [0.0, -1.68, 11.63], [8.7, -8.37, 14.01], [9.31, -9.88, 16.37], [7.27, -5.88, 6.83], [7.27, -7.56, 9.26], [8.72, -6.71, 11.63], [7.19, -5.89, 13.99], [7.32, -7.97, 16.62], [4.36, -15.95, 6.83], [5.81, -5.04, 9.26], [5.81, -16.79, 11.63], [4.37, -15.89, 13.97], [5.32, -4.67, 16.36], [2.55, -12.9, 29.01], [1.46, -14.37, 26.41], [2.55, -12.9, 23.82], [1.46, -14.37, 21.15], [2.68, -12.81, 18.56], [3.64, -3.46, 29.01], [2.55, -4.93, 26.41], [3.64, -3.46, 23.82], [2.55, -4.91, 21.27], [3.63, -3.59, 18.54], [3.27, -6.6, 29.01], [2.18, -8.07, 26.41], [3.27, -6.6, 23.82], [2.15, -8.09, 21.28], [3.24, -6.66, 18.82], [2.91, -9.75, 29.01], [1.82, -11.22, 26.41], [2.91, -9.75, 23.82], [1.84, -11.23, 21.22], [2.97, -9.64, 18.68], [5.45, -11.64, 29.01], [4.36, -13.11, 26.41], [5.46, -11.64, 23.82], [4.35, -13.12, 21.26], [5.53, -11.62, 18.81], [5.09, -14.79, 29.01], [4.0, -16.26, 26.41], [5.09, -14.79, 23.82], [3.98, -16.27, 21.21], [4.95, -14.78, 18.68], [6.18, -5.35, 29.01], [5.09, -6.82, 26.41], [6.18, -5.34, 23.82], [5.09, -6.81, 21.28], [6.24, -5.48, 18.65], [5.82, -8.49, 29.01], [4.73, -9.96, 26.41], [5.82, -8.49, 23.82], [4.72, -9.96, 21.29], [5.82, -8.49, 18.83], [8.36, -10.38, 29.01], [7.27, -11.85, 26.41], [8.36, -10.38, 23.82], [7.3, -11.86, 21.27], [8.25, -10.38, 18.68], [8.0, -13.53, 29.01], [6.91, -15.0, 26.41], [8.0, -13.53, 23.82], [6.9, -14.98, 21.19], [8.03, -13.57, 18.56], [7.64, -16.68, 29.01], [6.54, -18.15, 26.41], [7.64, -16.67, 23.82], [6.54, -18.11, 21.26], [7.68, -16.6, 18.56], [8.73, -7.23, 29.01], [7.64, -8.7, 26.41], [8.73, -7.23, 23.82], [7.64, -8.71, 21.29], [8.7, -7.18, 18.82], [1.09, -1.57, 29.01], [0.0, -3.04, 26.41], [1.09, -1.57, 23.82], [0.0, -3.01, 21.22], [0.97, -1.47, 18.55], [0.73, -4.72, 29.01], [-0.36, -6.19, 26.41], [0.73, -4.72, 23.82], [-0.35, -6.18, 21.2], [0.81, -4.6, 18.7], [0.37, -7.86, 29.01], [-0.72, -9.33, 26.41], [0.37, -7.86, 23.82], [-0.74, -9.34, 21.2], [0.3, -7.86, 18.59], [0.0, -11.01, 29.01], [-1.09, -12.48, 26.41], [0.0, -11.01, 23.82], [-1.07, -12.48, 21.27], [0.07, -11.12, 18.7]], "largest_force_eV_per_A": 0.035}, "run_times": ["structure search with the learned potential PET-MAD and D3 (175 atoms): 204 s on 16 vCPUs (AMD EPYC).", "r²SCAN+rVV10 relaxation of a slab in our DFT code, 3 runs (80 to 175 atoms): 42 to 856 s each on 16 vCPUs (AMD EPYC).", "r²SCAN+rVV10 single point of a slab in our DFT code (175 atoms): 546 s on 60 vCPUs (Intel Xeon).", "r²SCAN+rVV10 single point of a slab in our DFT code, 2 runs (80 to 95 atoms): 95 to 299 s each on 16 vCPUs (Intel Xeon)."]}